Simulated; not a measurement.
{"material": "amorphous SiO₂/largely crystalline HfO₂ with an oxide layer of 75% Mg and 25% Sc", "family": "dipole layers between amorphous silica and largely crystalline hafnia", "design": {"dopant": "Mg", "codopant": "Sc", "share": 25}, "added_cations_1e14_per_cm2": {"Mg": 5.44, "Sc": 1.81}, "method": "Learned potentials made this structure. NEP89 quenched the two films, and PET-MAD relaxed them, and then, with every mass set to 25 u, melted the middle of the stack at 5000 K, held it at 3200 K for 4.5 ps, cooled it to 1400 K in 9 ps and then to 100 K, and relaxed it. r²SCAN at 500 eV (PAW, Γ point, dipole correction) then relaxed it for up to 12 steps, towards 0.12 eV/Å. Atoms tagged 0 stayed where the potentials put them, and those tagged 2 moved as one body. The undoped stacks' and crystalline oxides' values were calculated beforehand in the DFT code, with the same PAW files. A threshold shift is the vacuum step of a blank, which is the same stack with a layer of HfO₂, less this stack's.", "check_against_measurements": "This method missed its check: for six elements, differences between mean shifts were 0.32 V off, where 0.25 was allowed and predicting no change gives 0.44. That supports a large change's direction, and not its size. The other quantities are unchecked. Measured with Sc alone, in other stacks: −0.05 V for a whole film of its oxide, with fixed charge taken out (Adachi et al., ECS Transactions 11(4), 157, 2007).", "limits": "There is no silicon channel, gate metal or fixed charge, and the layer was put at the interface by hand. The potentials have no explicit long-range electrostatics. PET-MAD's energies favour large dipoles more than r²SCAN's do, so it probably exaggerates differences between layers. The slab's free faces can set its gap. The melt's height is fixed by an assumed volume for each oxide, which the added thickness mostly repeats.", "note": "This is one small glass. Its step scatters from glass to glass by 0.6 to 1.2 V, depending on the layer, so only the mean of many is a prediction. A state's shares are as the DFT code divides it among the atoms, and another division would give other shares.", "zero_of_the_shifts": "The blank only adds HfO₂ to HfO₂, which should shift nothing, yet its vacuum step lies 0.26 ± 0.05 V from that of the stack with no layer, for an unknown cause. So the zero of these shifts is unsure by about that much, and those from the blank were mostly more negative than the measured ones.", "threshold_shift_of_all_cells_V": {"mean": -0.385, "standard_error": 0.079, "cells": 128, "mean_from_the_stack_with_no_layer": -0.121}, "r2SCAN": {"vacuum_step_hafnia_less_silica_eV": -1.886, "slab_gap_eV": 3.865, "highest_filled_state_shares": {"O": 0.94, "Si": 0.04, "Hf": 0.0, "Mg": 0.02, "Sc": 0.0}, "lowest_empty_state_shares": {"O": 0.41, "Si": 0.0, "Hf": 0.59, "Mg": 0.0, "Sc": 0.0}, "threshold_shift_V": 0.206, "largest_force_left_eV_per_angstrom": 1.782, "dopants": {"Mg": {"effective_coordination_number": 3.92, "oxygen_bond_angstrom": 1.989, "share_of_its_oxygens_on_Si": 0.71, "share_of_its_oxygens_on_Hf": 0.38}, "Sc": {"effective_coordination_number": 4.1, "oxygen_bond_angstrom": 2.007, "share_of_its_oxygens_on_Si": 0.56, "share_of_its_oxygens_on_Hf": 0.44}}, "Si_O_Si_bridges": 41, "oxygens_on_one_Si": 14, "O_O_bonds": 0}, "structure_from_the_learned_potentials": {"cell_angstrom": [10.5, 10.5, 28.0], "elements": "O O Si O O Si O Si Si O O O Si O O O O O O O O O O Si O O O O O Si Si O Si Si O O O O Si O O O O Si Si O Si Si Si O O Si Si O Si O O O Si O O O Si O Si O O Si O O O Si O O Hf O O O Hf O Hf O O O O O O Hf O O Hf O O O O O Hf O Hf O Hf O Hf O Hf Hf O Hf Hf Hf O Hf O O Hf O O Hf O Hf O Hf O O O O O O O O Hf Hf O Hf O O O O Hf O Hf O O O Mg O O Mg O O O Sc Mg O Mg O O Sc Mg Mg O", "tags": "10111001000001111011110001100110010111100010001010000010110100100001101012122121121112211211112112221122221222212121212211221221111211122221121211111111111111111", "positions_angstrom": [[6.614, 7.137, 11.123], [4.267, 9.809, 8.639], [2.655, 1.43, 11.54], [7.765, 4.253, 14.382], [0.986, 1.15, 14.195], [1.011, 0.326, 6.591], [6.202, 9.382, 6.718], [8.031, 0.108, 12.053], [4.406, 6.244, 7.06], [1.91, 1.123, 5.49], [3.037, 5.492, 7.451], [6.726, 3.792, 5.03], [10.164, 8.204, 6.479], [1.162, 6.463, 9.799], [9.532, 0.679, 12.374], [2.8, 10.498, 12.309], [1.173, 2.004, 11.753], [7.624, 4.59, 7.449], [2.427, 9.018, 10.236], [7.356, 10.126, 13.403], [9.948, 3.121, 13.377], [2.879, 1.105, 9.965], [8.337, 10.475, 7.709], [10.288, 6.881, 9.02], [7.386, 8.302, 8.757], [2.047, 3.995, 9.215], [8.191, 9.342, 11.023], [5.408, 3.419, 7.312], [9.9, 5.67, 8.014], [2.306, 9.005, 11.866], [2.983, 7.811, 14.324], [10.489, 1.35, 7.297], [3.357, 1.663, 6.017], [1.406, 4.912, 10.396], [8.288, 2.269, 6.377], [2.746, 3.822, 14.262], [2.517, 4.952, 11.645], [7.921, 3.757, 11.464], [7.71, 7.982, 10.317], [9.252, 4.658, 5.527], [2.946, 2.609, 7.298], [0.332, 9.541, 5.866], [3.47, 7.996, 12.661], [2.288, 4.052, 7.626], [7.985, 3.82, 6.058], [8.599, 2.178, 9.013], [7.647, 2.648, 10.302], [4.647, 9.438, 7.097], [2.802, 10.198, 9.171], [0.233, 6.815, 5.844], [1.908, 10.267, 7.816], [6.268, 4.406, 8.302], [8.918, 1.454, 7.615], [4.84, 5.424, 5.694], [9.335, 4.386, 14.18], [10.433, 8.205, 8.093], [4.847, 4.855, 12.773], [6.395, 3.506, 9.618], [7.622, 9.087, 7.372], [9.082, 6.981, 10.18], [4.16, 0.255, 6.244], [5.475, 5.844, 8.269], [0.102, 1.736, 12.949], [4.175, 7.852, 6.85], [10.364, 5.351, 6.482], [8.543, 8.26, 6.319], [1.026, 4.237, 6.625], [3.384, 4.074, 12.745], [3.68, 2.559, 12.133], [4.233, 2.712, 5.1], [7.261, 1.303, 11.16], [5.255, 3.833, 5.716], [10.283, 4.494, 15.524], [6.714, 0.806, 22.909], [7.082, 2.565, 18.85], [6.717, 4.306, 22.919], [1.462, 0.804, 22.91], [8.509, 2.702, 17.324], [2.758, 9.546, 22.541], [9.677, 8.26, 15.269], [7.099, 6.111, 18.866], [9.484, 2.554, 21.15], [0.399, 0.858, 19.314], [0.397, 4.281, 19.151], [5.664, 2.631, 17.357], [9.155, 7.806, 22.962], [6.762, 6.052, 20.958], [4.423, 4.32, 17.795], [5.653, 4.299, 19.365], [6.758, 9.556, 20.952], [1.799, 6.115, 18.793], [0.382, 9.632, 17.306], [3.126, 2.842, 17.201], [5.608, 7.764, 19.221], [6.763, 2.562, 20.956], [0.547, 6.159, 17.256], [9.593, 4.41, 17.523], [1.51, 6.05, 20.958], [2.76, 2.55, 22.543], [6.714, 7.807, 22.911], [6.883, 9.528, 18.783], [5.685, 5.968, 17.351], [8.01, 9.552, 22.536], [4.23, 9.548, 21.15], [0.096, 0.804, 21.436], [8.011, 2.552, 22.54], [4.27, 7.701, 15.273], [8.011, 6.053, 22.543], [2.759, 6.048, 22.545], [0.096, 7.803, 21.437], [3.904, 7.8, 22.968], [4.445, 0.95, 17.414], [3.908, 4.298, 22.97], [8.102, 0.745, 18.898], [5.345, 7.8, 21.44], [8.477, 6.097, 17.256], [4.233, 6.05, 21.157], [9.569, 0.954, 17.449], [1.462, 7.8, 22.913], [0.099, 4.303, 21.44], [2.868, 7.988, 18.47], [1.592, 9.586, 18.889], [9.155, 0.8, 22.961], [9.482, 9.554, 21.144], [2.028, 6.48, 14.253], [3.903, 0.795, 22.963], [1.513, 2.56, 20.956], [0.397, 7.808, 19.263], [8.154, 4.369, 19.099], [3.132, 5.812, 17.099], [4.494, 7.617, 17.283], [5.35, 4.302, 21.444], [3.534, 0.764, 15.703], [1.766, 2.569, 18.818], [2.872, 0.687, 18.662], [4.235, 2.553, 21.156], [1.509, 9.551, 20.954], [9.158, 4.301, 22.963], [5.344, 0.8, 21.438], [8.184, 7.851, 19.073], [9.528, 7.856, 17.43], [1.466, 4.303, 22.918], [5.625, 0.818, 19.286], [9.483, 6.053, 21.154], [9.08, 5.313, 11.434], [0.628, 2.371, 17.152], [1.908, 8.9, 14.714], [1.714, 5.247, 15.653], [0.004, 4.366, 10.777], [5.305, 9.551, 17.333], [9.635, 5.762, 13.281], [2.247, 2.137, 15.378], [0.469, 9.996, 15.227], [2.927, 4.355, 19.192], [4.964, 6.709, 11.991], [9.352, 0.576, 15.589], [0.857, 8.473, 12.271], [0.234, 7.391, 13.793], [6.615, 3.924, 12.934], [8.126, 9.672, 15.096], [8.055, 9.317, 17.089]]}, "structure_after_r2SCAN": {"cell_angstrom": [10.5, 10.5, 28.0], "elements": "O O Si O O Si O Si Si O O O Si O O O O O O O O O O Si O O O O O Si Si O Si Si O O O O Si O O O O Si Si O Si Si Si O O Si Si O Si O O O Si O O O Si O Si O O Si O O O Si O O Hf O O O Hf O Hf O O O O O O Hf O O Hf O O O O O Hf O Hf O Hf O Hf O Hf Hf O Hf Hf Hf O Hf O O Hf O O Hf O Hf O Hf O O O O O O O O Hf Hf O Hf O O O O Hf O Hf O O O Mg O O Mg O O O Sc Mg O Mg O O Sc Mg Mg O", "tags": "10111001000001111011110001100110010111100010001010000010110100100001101012122121121112211211112112221122221222212121212211221221111211122221121211111111111111111", "positions_angstrom": [[6.736, 7.285, 11.25], [4.267, 9.809, 8.639], [2.749, 1.655, 11.378], [7.81, 4.307, 14.293], [1.144, 1.278, 13.975], [1.011, 0.326, 6.591], [6.202, 9.382, 6.718], [8.082, 0.158, 11.918], [4.406, 6.244, 7.06], [1.91, 1.123, 5.49], [3.037, 5.492, 7.451], [6.726, 3.792, 5.03], [10.164, 8.204, 6.479], [1.184, 6.542, 9.776], [9.542, 0.821, 12.249], [3.022, 10.787, 12.219], [1.214, 2.103, 11.559], [7.624, 4.59, 7.449], [2.348, 9.224, 10.272], [7.37, 10.097, 13.22], [10.025, 3.219, 13.249], [2.985, 1.251, 9.829], [8.337, 10.475, 7.709], [10.288, 6.881, 9.02], [7.386, 8.302, 8.757], [2.067, 4.021, 9.22], [8.384, 9.42, 10.89], [5.408, 3.419, 7.312], [9.9, 5.67, 8.014], [2.444, 9.318, 11.882], [3.174, 8.087, 14.253], [10.489, 1.35, 7.297], [3.357, 1.663, 6.017], [1.404, 4.987, 10.343], [8.288, 2.269, 6.377], [2.803, 4.105, 14.099], [2.472, 5.138, 11.599], [7.91, 3.703, 11.441], [7.773, 8.051, 10.309], [9.252, 4.658, 5.527], [2.946, 2.609, 7.298], [0.332, 9.541, 5.866], [3.57, 8.303, 12.598], [2.288, 4.052, 7.626], [7.985, 3.82, 6.058], [8.599, 2.178, 9.013], [7.611, 2.624, 10.261], [4.647, 9.438, 7.097], [2.821, 10.296, 9.142], [0.233, 6.815, 5.844], [1.908, 10.267, 7.816], [6.268, 4.406, 8.302], [8.918, 1.454, 7.615], [4.84, 5.424, 5.694], [9.355, 4.488, 13.979], [10.433, 8.205, 8.093], [4.914, 5.075, 12.707], [6.372, 3.505, 9.612], [7.622, 9.087, 7.372], [9.094, 7.004, 10.158], [4.16, 0.255, 6.244], [5.475, 5.844, 8.269], [0.169, 1.842, 12.784], [4.175, 7.852, 6.85], [10.364, 5.351, 6.482], [8.543, 8.26, 6.319], [1.026, 4.237, 6.625], [3.455, 4.324, 12.596], [3.728, 2.822, 11.97], [4.233, 2.712, 5.1], [7.198, 1.269, 11.062], [5.255, 3.833, 5.716], [10.397, 4.8, 15.204], [7.009, 1.031, 22.505], [7.351, 2.758, 18.432], [7.012, 4.53, 22.515], [1.757, 1.029, 22.506], [8.797, 2.933, 16.946], [3.053, 9.771, 22.136], [9.928, 8.343, 14.972], [7.33, 6.325, 18.474], [9.779, 2.779, 20.746], [0.696, 1.105, 18.91], [0.681, 4.464, 18.794], [5.96, 2.874, 16.946], [9.45, 8.031, 22.558], [7.057, 6.277, 20.553], [4.69, 4.545, 17.388], [5.925, 4.53, 18.954], [7.054, 9.781, 20.548], [2.085, 6.34, 18.428], [0.525, 9.819, 16.995], [3.412, 3.024, 16.848], [5.854, 7.976, 18.804], [7.058, 2.787, 20.551], [0.768, 6.343, 16.947], [9.832, 4.643, 17.216], [1.805, 6.275, 20.553], [3.056, 2.775, 22.139], [7.009, 8.032, 22.506], [7.103, 9.708, 18.371], [5.919, 6.204, 16.953], [8.305, 9.777, 22.132], [4.525, 9.773, 20.746], [0.391, 1.029, 21.032], [8.306, 2.777, 22.136], [4.677, 7.592, 14.757], [8.306, 6.278, 22.138], [3.054, 6.273, 22.141], [0.391, 8.028, 21.032], [4.199, 8.025, 22.563], [4.74, 1.186, 16.943], [4.204, 4.523, 22.565], [8.374, 0.894, 18.373], [5.64, 8.025, 21.035], [8.694, 6.308, 16.916], [4.528, 6.275, 20.752], [9.893, 1.214, 17.035], [1.757, 8.025, 22.508], [0.394, 4.528, 21.036], [3.143, 8.182, 18.134], [1.865, 9.787, 18.473], [9.45, 1.025, 22.557], [9.777, 9.779, 20.74], [2.071, 6.872, 14.142], [4.198, 1.02, 22.559], [1.808, 2.785, 20.552], [0.678, 8.013, 18.896], [8.411, 4.578, 18.741], [3.359, 6.036, 16.724], [4.721, 7.844, 16.861], [5.645, 4.527, 21.04], [4.052, 1.205, 15.149], [2.056, 2.783, 18.426], [3.124, 0.857, 18.142], [4.53, 2.778, 20.752], [1.804, 9.776, 20.549], [9.453, 4.526, 22.559], [5.639, 1.025, 21.033], [8.456, 8.052, 18.798], [9.757, 8.036, 17.154], [1.761, 4.528, 22.514], [5.913, 1.051, 18.864], [9.778, 6.278, 20.749], [8.954, 5.302, 11.231], [0.925, 2.63, 16.734], [2.534, 9.234, 15.082], [1.873, 5.443, 15.375], [-0.016, 4.456, 10.682], [5.488, 9.754, 16.911], [9.512, 5.834, 13.013], [2.509, 2.302, 15.04], [0.72, 9.994, 14.812], [3.217, 4.573, 18.807], [5.252, 7.083, 12.475], [9.532, 0.612, 15.269], [1.056, 8.914, 12.569], [0.207, 7.354, 13.485], [6.599, 3.996, 12.883], [8.305, 9.71, 14.812], [8.105, 9.216, 16.679]]}, "run_times": ["melt and quench of 2 cells with the learned potential PET-MAD, 64 runs (161 atoms): 1,972 to 5,791 s each on 4 vCPUs (AMD EPYC, Intel Xeon).", "r²SCAN relaxation, 128 runs (161 atoms): 85 to 767 s each on 16 vCPUs (AMD EPYC, Intel Xeon).", "HSE06 single point, 4 runs (161 atoms): 411 to 1,130 s each on 16 vCPUs (AMD EPYC, Intel Xeon)."]}